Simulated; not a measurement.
{"formula": "RbVF4", "space_group": "C2/c", "property": "band gap", "method": {"name": "HSE06, without phonons or spin–orbit coupling", "program": "dft", "known_error": "In our tests on 44 magnetic insulators of 3d metals, HSE06 missed the measured gap, mostly an edge of absorption, by 0.7 eV on average, and was usually too wide."}, "notes": ["The least direct gap is taken within one spin.", "HSE06's band edges were sought on its k-mesh, at points where the ground state's bands lie at or near their edges, and where its own levels pointed to a narrower gap. So a place that symmetry doesn't fix is usually taken from those bands, and is only rough.", "Excitations within a partly filled d shell can absorb light far below this gap.", "Coordinates of k are in the reciprocal axes of the conventional cell.", "The remaining notes are on the crystal's structure and ground state.", "r²SCAN+U can choose the wrong magnetic order, or give one to a crystal that really has none."], "caution": "The crystal's structure or ground state is in some doubt; see the notes after the results.", "structure": {"cell": {"a": 13.778, "b": 5.371, "c": 5.307, "beta": 111.15}, "sites": [["Rb", "4e", 0, 0.2402, 0.25], ["V", "4c", 0.25, 0.25, 0], ["F", "8f", 0.1043, 0.2937, 0.8442], ["F", "8f", 0.2305, 0.0713, 0.2942]], "relaxed_in": "r²SCAN+U (U = 1 eV on V)", "starting_structure": "a calculated one from the Open Quantum Materials Database"}, "values": {"band_gap_eV": 3.51, "gap_type": "indirect, but nearly direct", "valence_top_at": "Γ", "conduction_bottom_at": "near k = (0.67, 0, 0.33)", "least_direct_gap_eV": 3.52, "least_direct_gap_at": "zone-boundary point k = (1, 0, 0)", "sizes_of_the_largest_moments_within_atomic_spheres_μB": {"V": 1.52}}, "ground_state": {"method": "r²SCAN+U", "program": "dft", "energy_above_hull_meV_per_atom": 6, "band_gap_eV": 1.73, "magnetic_order": "ferromagnetic", "kind_of_order_is_decided_in_this_method": false}, "notes_on_the_results": {"notes": ["Both edges belong to the majority spin.", "The remaining notes are on the crystal's structure and ground state.", "The crystal lies 6 meV per atom above another structure of this formula, one built by analogy with a form of RbMnF₄, in space group Pbcm.", "The magnetic order is undecided, since the lowest states are too close to rank with confidence."]}, "run_times": {"this_property": ["HSE06 single point with band energies (12 atoms, 42 k-points, bands at 6 k-points, spin-polarised): 53 s on 16 vCPUs (Intel Xeon)."]}}